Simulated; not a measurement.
{"formula": "NiGeO3", "space_group": "Pmma", "property": "magnetic ordering temperature, exchange couplings and magnons", "method": {"name": "r²SCAN+U (U = 2.4 eV on Ni) fit to collinear orders' energies, with a classical Monte Carlo", "program": "The DFT code and UppASD 6.0.2", "known_error": "On oxides and fluorides with a U it was mostly too low, and came within a quarter of the measured ordering temperature for 7 of 9 in our first test but only 1 of 11 in a second, where it gave 0.1 to 2 times the measured one, and it was far too high for a ferromagnetic iodide."}, "notes": ["These values belong to the calculated collinear order, which may well not be the real one, and another order would have others.", "The couplings are from the energies of collinear orders, with the relaxed crystal held. 23 runs were made, in cells of up to 30 atoms. The k-meshes have 90 to 240 points.", "The model leaves out anisotropy, which can hold a collinear order against a small gain.", "The Curie–Weiss temperature is much rougher than an ordering temperature, and can have the wrong sign where couplings compete.", "A coupling's neighbours are the number of such pairs that an atom of its first site has, on average.", "With the same couplings, quantum spins S would have mean-field and Curie–Weiss temperatures (S + 1)/S times as large as these classical ones.", "With a U the couplings and magnons may still be too strong. Classical spins order too low, which can hide that in the temperature.", "The remaining notes are on the crystal's structure and ground state.", "In our tests on oxides of divalent Mn or Ni, the gap in r²SCAN with a U was mostly too narrow, by up to 1.8 eV.", "r²SCAN+U can choose the wrong magnetic order, or give one to a crystal that really has none."], "caution": "Some of these results are doubtful; see the notes after them.", "structure": {"cell": {"a": 7.803, "b": 3.007, "c": 4.713}, "sites": [["Ni", "2a", 0, 0, 0], ["Ge", "2f", 0.25, 0.5, 0.4693], ["O", "2e", 0.25, 0, 0.6889], ["O", "4j", 0.0751, 0.5, 0.2424]], "relaxed_in": "r²SCAN+U (U = 2.4 eV on Ni)", "starting_structure": "a calculated one from the Open Quantum Materials Database"}, "values": {"neel_temperature_K": null, "mean_field_temperature_K": null, "curie_weiss_temperature_K": -30, "model_keeps_the_order": false, "magnon_bandwidth_meV": null, "mean_spins_with_what_they_induce_μB": {"Ni": 2.0}, "chief_couplings": [{"pair": "Ni–Ni", "distance_Å": 3.01, "neighbours": 2, "spins": "opposed", "J_meV": -0.72}, {"pair": "Ni–Ni", "distance_Å": 3.9, "neighbours": 2, "spins": "opposed", "J_meV": -0.9}, {"pair": "Ni–Ni", "distance_Å": 4.71, "neighbours": 2, "spins": "opposed", "J_meV": -0.05}, {"pair": "Ni–Ni", "distance_Å": 4.93, "neighbours": 4, "spins": "parallel", "J_meV": 0.04}, {"pair": "Ni–Ni", "distance_Å": 5.59, "neighbours": 4, "spins": "parallel", "J_meV": 0.05}, {"pair": "Ni–Ni", "distance_Å": 6.01, "neighbours": 2, "spins": "parallel", "J_meV": -0.97}, {"pair": "Ni–Ni", "distance_Å": 6.12, "neighbours": 4, "spins": "parallel", "J_meV": 0.07}, {"pair": "Ni–Ni", "distance_Å": 6.82, "neighbours": 8, "spins": "opposed", "J_meV": -0.4}, {"pair": "Ni–Ni", "distance_Å": 7.17, "neighbours": 4, "spins": "opposed", "J_meV": 0.0}]}, "ground_state": {"method": "r²SCAN+U", "program": "dft", "energy_above_hull_meV_per_atom": 118, "magnetic_order": "antiferromagnetic"}, "notes_on_the_results": {"notes": ["They are fitted to E = −Σ J e·e over pairs of unit vectors, so a positive J favours parallel spins. There are 9 couplings, out to 7.2 Å, which take in those of longer bonds. The fit misses the energies by 0.00 meV per spin, where those energies span 6.5 meV per spin.", "All of one atom's couplings add up to: Ni +5.22 meV. In such a sum each counts as positive where it favours this order. In the model, parallel spins lie 6.5 meV per spin above this order, with the structure held.", "Cooled in UppASD, the model ends in a spiral or canted state, 0.25 meV per spin below this order. That gain is 8.7% of the cooled state's energy. In that state the Ni–Ni pairs at 6.01 Å that are parallel in this order have a mean cosine of −0.22, and the Ni–Ni pairs at 6.82 Å that are opposed in this order have a mean cosine of −0.62.", "In a classical Monte Carlo (UppASD) the cooled state orders at 16 K, against 22 K in mean field. Since that state isn't the collinear order that was calculated, neither of its temperatures is given as a value.", "The remaining notes are on the crystal's structure and ground state.", "Another structure of this formula, one built by analogy with a form of MnGeO₃, in space group R-3, lies 92 meV per atom below the crystal."]}, "run_times": {"this_property": ["r²SCAN+U single point, 23 runs (spin-polarised): from 23 s (10 atoms, 240 k-points) to 4.7 min (30 atoms, 90 k-points) on 4 vCPUs (Intel Xeon), summing to 32 min.", "UppASD, classical Heisenberg Monte Carlo temperature scan with the model's ground state (4 spins and 64 couplings per cell, supercells of some thousands of spins): 49 s on 16 vCPUs (AMD EPYC).", "Together these used 2.4 vCPU-hours."]}}